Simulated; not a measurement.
{"formula": "CaPd5In2", "space_group": "Immm", "property": "optical response and colour of a metal", "method": {"name": "r²SCAN", "program": "dft", "known_error": "In our tests on 21 metals, its reflectance near 633 nm missed the measured one by 4 percentage points in the median, but by 19 to 28 in copper, TiN and AuAl₂, and in an earlier test by 38 in VN."}, "notes": ["The spectrum is that of independent particles, without local fields or spin–orbit coupling. The free electrons' damping isn't calculated, but taken as 0.1 eV. The transitions between bands are smeared by 0.1 eV, and their lifetimes, which would smooth peaks and dips, are left out.", "A reflectance is a flat surface's at normal incidence, and the colour is that of its mirror reflection in daylight. They and ε are means over polarisations. The film is free-standing and has that mean ε, and the sunlight is AM1.5G. The sphere is far smaller than the wavelength, and a value for a range is a mean over photon energy.", "The lowest plasmon is taken as the first energy at which ε₁ rises through zero with an ε₂ under 2, or under 5 if that zero is sharp. The strongest peak of energy loss can lie far higher. Over 8 eV ε₁ often grazes zero, so the plasmon can be many eV wide, and another zero could have counted. Its energy hasn't been tested against measurement."], "caution": "The crystal's structure or ground state is in some doubt; see the notes after the results.", "values": {"unscreened_plasma_energy_of_free_electrons_eV": 4.09, "least_unscreened_plasma_energy_over_polarisations_eV": 3.12, "polarisation_of_plasmon_and_onset": "along c", "lowest_plasmon_eV": 9.03, "interband_onset_eV": null, "reflectance_percent": {"450 nm": 54, "550 nm": 60, "633 nm": 62, "650 nm": 62}, "permittivity_at_633_nm": {"ε1": -6.9, "ε2": 20}, "interband_ε2": {"0.5 eV": 81, "0.75 eV": 42, "1 eV": 25, "1.25 eV": 23, "1.5 eV": 25, "2 eV": 19, "3 eV": 8.9, "5 eV": 4.6}, "plasmonic_quality_−ε1/ε2_at_633_nm": 0.35, "colour_CIELAB": {"L*": 82, "a*": -1, "b*": 5, "C*": 5}, "sunlight_absorbed_by_an_opaque_piece_percent": 38, "daylight_through_a_10_nm_film_percent": 26, "width_of_hyperbolic_range_eV": 0.0, "absorption_of_a_small_sphere_in_water_um2_per_um3": {"400 to 700 nm": 20, "700 to 1350 nm": 4.9}, "mean_interband_ε2_from_800_to_2500_nm": 35}, "structure": {"cell": {"a": 4.165, "b": 5.774, "c": 12.618}, "sites": [["Ca", "2a", 0, 0, 0], ["Pd", "2d", 0.5, 0, 0.5], ["Pd", "8l", 0, 0.2376, 0.3875], ["In", "4j", 0.5, 0, 0.2853]], "relaxed_in": "r²SCAN", "starting_structure": "a guess, made by putting other elements into a known structure and scaling its cell"}, "ground_state": {"method": "r²SCAN", "program": "dft", "energy_above_hull_meV_per_atom": 87, "magnetic_order": "none"}, "notes_on_the_results": {"notes": ["The free electrons' plasma energy is 4.09 eV (3.7 along a, 3.1 along b and 5.2 along c). The plasmon is given for light polarised along c, where the crystal conducts best. That polarisation's ε₁ first rises through zero at 6.93 eV, but with an ε₂ of 2.5 that is too damped to count as a plasmon. With such a loss a zero counts only if its width is under a fifth of its energy, and this one's width is 4.57 eV. The lowest zero that is sharp, or has little loss, is the plasmon at 9.03 eV.", "For light polarised along c, the ε₂ of the transitions between bands is already over 1 at 0.3 eV, the lowest energy that is looked at, so no onset is given. A clear window, in which it stays under 1 just above the plasmon, is looked for only where the plasmon lies under 5 eV.", "At 633 nm, depending on the polarisation, it reflects 59% along a, 59% along b and 68% along c, a contrast of 9 points.", "The absorption of a small sphere of it in water has no strong, clear peak between 0.5 and 5 eV, but rises to 96 μm² per μm³ by 5 eV. The sphere's plasmon needs ε₁ near −3.5 and a small ε₂.", "From 0.73 eV to 1.72 eV, ε₁ is negative for one polarisation and positive for another, and that is the widest of several such stretches. But to count as hyperbolic it has to be larger in size than ε₂ in both, and no such range is 0.05 eV wide. Within that stretch it comes nearest at 1.24 eV, where ε is 8.6 + 20i along a, 5.4 + 27i along b and −25 + 25i along c.", "The remaining notes are on the crystal's structure and ground state.", "The crystal's relaxation moved far from the starting structure."]}, "run_times": {"this_property": ["r²SCAN single point with independent-particle optics (8 atoms, 432 k-points, 139 bands, k·p interpolation between the k-points): 2.1 min on 4 vCPUs (AMD EPYC)."]}}